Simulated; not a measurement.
{"formula": "CaAgRuF6", "space_group": "P4_2nm", "property": "lattice thermal conductivity", "of": {"temperature_K": 300}, "method": {"name": "harmonic phonons by finite displacements in r²SCAN", "program": "Our DFT code for the forces and phonopy 4.13 for the interpolation, with our own scripts for the force constants and sums", "known_error": "In our tests of r²SCAN, 11 of 136 crystals with a measured structure had an imaginary mode, and in 7 crystals whose lowest mode was at 20i to 73i cm⁻¹, VASP's lay within 9 cm⁻¹ of it."}, "notes": ["The remaining notes are on the crystal's structure and ground state.", "r²SCAN can choose the wrong magnetic order, or give one to a crystal that really has none."], "caution": "Some of these results are doubtful; see the notes after them.", "structure": {"cell": {"a": 5.111, "c": 10.389}, "sites": [["Ag", "2a", 0, 0, 0], ["Ca", "2a", 0, 0, 0.3299], ["Ru", "2a", 0, 0, 0.6651], ["F", "4c", 0.1764, 0.1764, 0.5142], ["F", "4c", 0.1905, 0.1905, 0.8071], ["F", "4c", 0.2252, 0.2252, 0.1734]], "relaxed_in": "r²SCAN", "starting_structure": "a calculated one from the Alexandria database"}, "values": {"conductivity_W_per_m_K": null}, "ground_state": {"method": "r²SCAN", "program": "our DFT code", "energy_above_hull_meV_per_atom": 70, "magnetic_order": "ferromagnetic", "kind_of_order_is_decided_in_this_method": false}, "notes_on_the_results": {"notes": ["No conductivity was calculated, since the Boltzmann equation needs every phonon to be real.", "There are imaginary modes at 6 of the 6 wavevectors that were calculated. The lowest calculated mode is 199i cm⁻¹ at Γ. It has 95% of its kinetic energy on F. F moves furthest. So the crystal would distort at 0 K, unless zero-point motion prevents it. Heat can make such a structure stable, which harmonic phonons can't show.", "The remaining notes are on the crystal's structure and ground state.", "The magnetic order is undecided, since the lowest states are too close to rank with confidence.", "Without a U, the gap in r²SCAN of a compound with moments on an open d shell can be several times too narrow.", "The ground state leaves out spin–orbit coupling, which is strong on Ru, and can change or remove the moments, and with them the order and any gap."]}, "run_times": {"this_property": ["Our DFT code, r²SCAN single point, 75 runs (spin-polarised): from 21 s (18 atoms, 256 k-points) to 6.3 min (36 atoms, 128 k-points) on 16 vCPUs, summing to 4.7 h.", "Our DFT code, PBEsol+U single point, 5 runs (18 atoms, spin-polarised): from 10 s (18 k-points, light settings) to 27 s (150 k-points) on 4 vCPUs (AMD EPYC), summing to 84 s.", "Our DFT code, PBEsol+U search for the lowest filling of the orbitals, 2 runs (18 atoms, 8 k-points, spin-polarised, light settings): 7 to 68 s each on 4 vCPUs (AMD EPYC).", "Our DFT code, PBEsol+U relaxation (18 atoms, 75 k-points, spin-polarised, 5 steps): 11 s on 16 vCPUs (AMD EPYC).", "Our DFT code, PBEsol+U single point with band energies, 2 runs (18 atoms, 150 k-points, spin-polarised): 13 s (bands at 21 k-points) and 22 s (bands at 43 k-points) on 16 vCPUs (AMD EPYC).", "Our DFT code, PBEsol+U single point with band energies (18 atoms, 150 k-points, bands at 7 k-points, spin-polarised): 31 s on 4 vCPUs (AMD EPYC).", "Our DFT code, PBEsol+U DFPT permittivity and Born charges with their ground state (18 atoms, 64 k-points, spin-polarised): 2.5 min on 16 vCPUs (AMD EPYC).", "phonopy, phonon spectrum and thermal properties from given force constants (18 atoms): 5 s on 4 vCPUs (Intel Xeon).", "phonopy, phonon density of states from given force constants (18 atoms): 2 s on 4 vCPUs (Intel Xeon).", "Together these used 76 vCPU-hours."]}}